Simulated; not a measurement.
{"formula": "LuSc3(BO3)4", "space_group": "P-1", "property": "relaxed structure and formation energy", "method": {"name": "r²SCAN", "program": "dft", "known_error": "On oxides and halides in our tests, it missed measured formation enthalpies by 0.07 eV per atom and volumes by 1% on average. Its competing phases and elements may have used any of our builds. Put on one zero, their energies agreed within 0.13 meV per atom in nine of ten, but about one magnetic run in fifty ended in another state."}, "notes": ["A learned potential took the relaxation's first steps, and DFT finished it. No distortion of lower symmetry was looked for, except any that an order of spins or orbitals brings, so the crystal may be unstable against one.", "The hull is built from a list of measured and predicted phases of these elements, in the same method. Most of those were relaxed by a learned potential and then loosely by DFT, which in a few left the potential's cell as it was.", "In our tests the cohesive energies of 22 transition metals missed by 0.4 eV per atom on average, and a compound carries its elements' errors in proportion.", "A label such as Sc1 counts that element's sites, in the structure's order.", "The gap in r²SCAN is typically 20 to 30% too narrow, by our tests."], "caution": "Some of these results are doubtful; see the notes after them.", "values": {"formation_energy_eV_per_atom": -3.282, "energy_above_hull_meV_per_atom": 6, "cohesive_energy_eV_per_atom": 7.05, "band_gap_eV": 4.74, "density_g_per_cm3": 4.38, "volume_Å3_per_atom": 10.32, "magnetic_order": "none", "dimensions_of_bonding": 3, "is_polar": false, "nearest_neighbours_Å": {"B–O": 1.37, "Sc–O": 2.09, "Lu–O": 2.22}, "neighbours": {"Lu": "6 O at 2.22 Å [LuO₆ octahedron, angles 86 to 94°]", "Sc1, Sc2 and Sc3": "6 O at 2.09 to 2.17 Å [ScO₆ octahedron, angles 87 to 93°]", "B1 and B2": "3 O at 1.37 to 1.38 Å", "O1, O4 and O5": "1 B at 1.38 Å and 2 Sc at 2.13 to 2.17 Å", "O2, O3 and O6": "1 B at 1.37 to 1.38 Å, 1 Sc at 2.09 to 2.11 Å and 1 Lu at 2.22 Å"}, "shortest_distances_of_other_pairs_Å": {"Lu–Sc": 3.79, "Sc–Sc": 3.79}, "lowest_mixture_of_other_formulas": [{"formula": "ScBO3", "space_group": "R-3c", "share_of_atoms": 0.75, "formation_energy_eV_per_atom": -3.273, "structure_is_from": "the Materials Project"}, {"formula": "LuBO3", "space_group": "C2/c", "share_of_atoms": 0.25, "formation_energy_eV_per_atom": -3.334, "structure_is_by_analogy": true}], "energy_above_that_mixture_meV_per_atom": 6}, "structure": {"cell": {"a": 4.799, "b": 5.865, "c": 7.589, "alpha": 104.85, "beta": 90.05, "gamma": 90.03}, "sites": [["Lu", "1a", 0, 0, 0], ["Sc", "1b", 0, 0, 0.5], ["Sc", "1e", 0.5, 0.5, 0], ["Sc", "1h", 0.5, 0.5, 0.5], ["B", "2i", 0.0018, 0.4951, 0.7473], ["B", "2i", 0.4982, 0.9977, 0.2562], ["O", "2i", 0.1439, 0.3538, 0.6021], ["O", "2i", 0.1491, 0.6323, 0.8919], ["O", "2i", 0.2121, 0.9985, 0.2595], ["O", "2i", 0.286, 0.4974, 0.2506], ["O", "2i", 0.3525, 0.8541, 0.6058], ["O", "2i", 0.3669, 0.1487, 0.8896]], "relaxed_in": "r²SCAN", "before_relaxation": {"source": "a guess, made by putting other elements into another crystal's structure, and relaxing or resizing it with learned potentials", "space_group": "P-1", "cell": {"a": 4.786, "b": 5.89, "c": 7.601, "alpha": 105.3, "beta": 90.08, "gamma": 90}, "sites": [["Lu", "1a", 0, 0, 0], ["Sc", "1b", 0, 0, 0.5], ["Sc", "1e", 0.5, 0.5, 0], ["Sc", "1h", 0.5, 0.5, 0.5], ["B", "2i", 0.002, 0.4958, 0.7478], ["B", "2i", 0.4982, 0.9971, 0.2556], ["O", "2i", 0.1443, 0.3535, 0.6023], ["O", "2i", 0.1501, 0.6325, 0.8929], ["O", "2i", 0.2116, 0.9962, 0.2596], ["O", "2i", 0.2864, 0.4945, 0.2502], ["O", "2i", 0.3515, 0.854, 0.6068], ["O", "2i", 0.3675, 0.1494, 0.8909]]}}, "notes_on_the_results": {"notes": ["Through its 6 O, Lu shares corners with 6 Sc and 6 B. Through its 6 O, Sc1 shares corners with 2 Lu, 4 Sc (Sc–O–Sc 124 to 125°) and 6 B. Through its 6 O, Sc2 shares corners with 4 Lu, 2 Sc (Sc–O–Sc 123°) and 6 B. Through its 6 O, Sc3 shares corners with 6 Sc (Sc–O–Sc 123 to 125°) and 6 B. Through its 3 O, B1 shares corners with 1 Lu and 5 Sc. Through its 3 O, B2 shares corners with 2 Lu and 4 Sc.", "The formation energy is relative to hcp Lu (ferromagnetic in r²SCAN, unlike the real metal; the moments lower that metal by about 25 meV per Lu atom), hcp Sc (ferromagnetic in r²SCAN, unlike the real metal; the moments lower that metal by about 40 meV per Sc atom), α-rhombohedral B and O₂ molecules.", "Learned potentials relaxed some other structures of this formula and put them higher, and DFT didn't calculate them, so one may still be lower. The nearest is in space group R32, and is estimated to lie about 30 meV per atom higher.", "The relaxed crystal is itself among the listed phases, one built by analogy with a form of TbSc₃B₄O₁₂.", "No moments survive from a start with parallel spins.", "Whether the band gap is direct is left open, since the calculated cell is nearly 2 copies of a smaller one, whose bands it folds together."]}, "run_times": {"relaxation_and_ground_state": ["The learned potential PET-MAD, first guess at the structure, which DFT may not use (20 atoms): 13 s on 4 vCPUs (AMD EPYC).", "r²SCAN single point, 2 runs (20 atoms): 8 s (48 k-points, spin-polarised) and 8 s (200 k-points) on 16 vCPUs (AMD EPYC).", "r²SCAN relaxation (20 atoms, 48 k-points, 4 steps): 8 s on 16 vCPUs (AMD EPYC).", "r²SCAN single point with band energies, 2 runs (20 atoms, 48 k-points): 5 s (bands at 31 k-points) and 11 s (bands at 187 k-points) on 16 vCPUs (AMD EPYC).", "r²SCAN single point with band energies (20 atoms, 48 k-points, bands at 15 k-points): 11 s on 4 vCPUs (AMD EPYC).", "Together these used 12 vCPU-minutes."]}}